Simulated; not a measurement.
{"formula": "PtZn2", "space_group": "Pnma", "property": "optical response and colour of a metal", "method": {"name": "r²SCAN", "program": "dft", "known_error": "In our tests on 21 metals, its reflectance near 633 nm missed the measured one by 4 percentage points in the median, but by 19 to 28 in copper, TiN and AuAl₂, and in an earlier test by 38 in VN."}, "notes": ["The spectrum is that of independent particles, without local fields or spin–orbit coupling. The free electrons' damping isn't calculated, but taken as 0.1 eV. The transitions between bands are smeared by 0.1 eV, and their lifetimes, which would smooth peaks and dips, are left out.", "A reflectance is a flat surface's at normal incidence, and the colour is that of its mirror reflection in daylight. They and ε are means over polarisations. The film is free-standing and has that mean ε, and the sunlight is AM1.5G. The sphere is far smaller than the wavelength, and a value for a range is a mean over photon energy.", "The lowest plasmon is taken as the first energy at which ε₁ rises through zero with an ε₂ under 2, or under 5 if that zero is sharp. The strongest peak of energy loss can lie far higher. Over 8 eV ε₁ often grazes zero, so the plasmon can be many eV wide, and another zero could have counted. Its energy hasn't been tested against measurement."], "values": {"unscreened_plasma_energy_of_free_electrons_eV": 6.15, "least_unscreened_plasma_energy_over_polarisations_eV": 4.44, "polarisation_of_plasmon_and_onset": "along b", "lowest_plasmon_eV": 14.9, "interband_onset_eV": null, "reflectance_percent": {"450 nm": 52, "550 nm": 68, "633 nm": 74, "650 nm": 75}, "permittivity_at_633_nm": {"ε1": -16, "ε2": 17}, "interband_ε2": {"0.5 eV": 40, "0.75 eV": 53, "1 eV": 40, "1.25 eV": 30, "1.5 eV": 31, "2 eV": 15, "3 eV": 8.0, "5 eV": 8.3}, "plasmonic_quality_−ε1/ε2_at_633_nm": 0.94, "colour_CIELAB": {"L*": 86, "a*": 0, "b*": 14, "C*": 14}, "sunlight_absorbed_by_an_opaque_piece_percent": 31, "daylight_through_a_10_nm_film_percent": 31, "width_of_hyperbolic_range_eV": 0.0, "absorption_of_a_small_sphere_in_water_um2_per_um3": {"400 to 700 nm": 23, "700 to 1350 nm": 3.1}, "mean_interband_ε2_from_800_to_2500_nm": 39}, "structure": {"cell": {"a": 4.958, "b": 4.257, "c": 8.067}, "sites": [["Pt", "4c", 0.173, 0.25, 0.1463], ["Zn", "4c", 0.1304, 0.25, 0.8159], ["Zn", "4c", 0.1634, 0.25, 0.4761]], "relaxed_in": "r²SCAN", "starting_structure": "a calculated one from the Open Quantum Materials Database"}, "ground_state": {"method": "r²SCAN", "program": "dft", "energy_above_hull_meV_per_atom": 13, "magnetic_order": "none"}, "notes_on_the_results": {"notes": ["The free electrons' plasma energy is 6.15 eV (5.5 along a, 8.0 along b and 4.4 along c). The plasmon is given for light polarised along b, where the crystal conducts best. That polarisation's ε₁ first rises through zero at 3.21 eV, but with an ε₂ of 7.1 that is too damped to count as a plasmon. The lowest zero that is sharp, or has little loss, is the plasmon at 14.90 eV.", "Up to 8 eV, the mean ε₂ of the transitions between bands has local peaks of 55 at 0.8 eV and 9.7 at 4.1 eV. For light polarised along b, the ε₂ of the transitions between bands is already over 1 at 0.3 eV, the lowest energy that is looked at, so no onset is given. A clear window, in which it stays under 1 just above the plasmon, is looked for only where the plasmon lies under 5 eV.", "At 633 nm, by axis, ε is −10 + 19i along a, −16 + 7.8i along b and −22 + 25i along c. Depending on the polarisation, it reflects 65% along a, 82% along b and 76% along c, a contrast of 17 points.", "The absorption of a small sphere of it in water has no strong, clear peak between 0.5 and 5 eV, but rises to 62 μm² per μm³ by 5 eV. The sphere's plasmon needs ε₁ near −3.5 and a small ε₂.", "From 3.21 eV to 4.78 eV, ε₁ is negative for one polarisation and positive for another, and that is the widest of several such stretches. But to count as hyperbolic it has to be larger in size than ε₂ in both, and no such range is 0.05 eV wide. Within that stretch it comes nearest at 4.16 eV, where ε is 1.6 + 9.5i along a, −0.79 + 10i along b and −1.7 + 9.4i along c.", "The remaining notes are on the crystal's structure and ground state.", "Another structure of this formula, one from Alexandria in space group Cmcm, lies 13 meV per atom below the crystal."]}, "run_times": {"this_property": ["r²SCAN single point with independent-particle optics (12 atoms, 336 k-points, 168-point k-mesh for the optics, 161 bands, k·p interpolation between the k-points): 4.0 min on 4 vCPUs (Intel Xeon)."]}}